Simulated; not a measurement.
{"formula": "NaSbS2", "space_group": "C2/c", "property": "the gap in a hybrid whose share of exact exchange follows the crystal's screening", "method": {"name": "a dielectric-dependent hybrid, starting from the crystal as relaxed in r²SCAN", "program": "dft", "run_in": "DD-r²SCANH with spin–orbit coupling", "in_general": "DD-r²SCANH is r²SCAN with a share 1/ε∞ of exact exchange at every range. Elements beyond Ni bring spin–orbit coupling, except beside some lanthanides. Zero-point motion, narrowing wide gaps by up to 1 eV, is omitted. Allowing for both, over 39 solids (Riemelmoser et al., 2026, Nat. Commun. 17, 8323) its mean error was 0.1 eV for gaps under 4.5 eV and 0.4 above. HSE06 rivals it only below 2 eV. The DFT code gives the permittivity and the levels, and our own scripts find the band edges among them.", "caveats": ["This hybrid has no fitted number, but its authors chose r²SCAN as its base by agreement with measured band gaps, and this crystal may have been among those compared.", "It was published in P-1, but has C2/c within 0.1 Å."]}, "notes": ["The DFT code calculated the crystal as relaxed in r²SCAN, with no atom moved, in the dielectric-dependent hybrid DD-r²SCANH, which here is r²SCAN with 14.6% exact exchange at every range."], "caution": "Some of these results are doubtful; see the notes after them.", "structure": {"cell": {"a": 8.285, "b": 8.328, "c": 6.863, "beta": 124.58}, "sites": [["Na", "4e", 0, 0.1343, 0.25], ["Sb", "4e", 0, 0.6015, 0.25], ["S", "8f", 0.2213, 0.4114, 0.2407]], "relaxed_in": "r²SCAN", "starting_structure": "a measured one from the Crystallography Open Database"}, "values": {"band_gap_by_DD-r²SCANH_in_eV": 1.79, "excess_of_the_least_direct_gap_over_the_band_gap_by_DD-r²SCANH_in_eV": 0, "electronic_permittivity_by_r²SCAN": 6.84}, "notes_on_the_results": {"notes": ["That share is the inverse of the electronic permittivity, which by perturbation theory in r²SCAN is 6.84, the mean of the principal values 5.74, 5.91 and 8.88. One share is a rough description of screening that differs so much by direction.", "Band gap in DD-r²SCANH, with spin–orbit coupling: 1.79 eV, direct, at the zone-boundary point k = (0, 1, 0). Without the coupling the band gap is 1.86 eV, and indirect. The change that the coupling makes was found on a coarser k-mesh. Here k is in the reciprocal axes of the conventional cell."]}, "run_times": {"this_calculation": ["r²SCAN DFPT permittivity and Born charges with their ground state (8 atoms, 150 k-points, 448-point k-mesh for the density and further k-points of its own for the field's response): 2.5 min on 16 vCPUs (AMD EPYC).", "r²SCAN-based global hybrid single point with band energies, 2 runs (8 atoms, bands at 5 k-points): 78 s (36 k-points) and 84 s (100 k-points) on 16 vCPUs (AMD EPYC).", "r²SCAN+SOC single point with band energies (8 atoms, 36 k-points, with a search for the band edges over many further k-points): 9 s on 16 vCPUs (AMD EPYC).", "r²SCAN-based global hybrid+SOC single point with band energies (8 atoms, 36 k-points, bands at 2 k-points): 9.1 min on 16 vCPUs (Intel Xeon).", "Together these used 3.8 vCPU-hours."]}}